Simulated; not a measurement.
{"formula": "CsK3Ag2P2", "space_group": "Pm", "property": "effective masses", "method": {"name": "r²SCAN+rVV10 without spin–orbit coupling or phonons, as the bare bands' conductivity masses, averaged over each edge's carriers at 300 K", "program": "The DFT code and BoltzTraP2 26.3.1", "known_error": "We have no test on bands as narrow as its holes', whose masses depend strongly on the functional, and whose real carriers often hop as small polarons, while in our tests the electrons' masses of 12 semiconductors were 8% off HSE06's."}, "notes": ["A carrier's mass is the harmonic mean over directions.", "The distance to the next band is the least at one k-point, among the states within 0.1 eV of the edge.", "The remaining notes are on the crystal's structure and ground state.", "The gap in r²SCAN+rVV10 is typically 20 to 30% too narrow, by our tests."], "structure": {"cell": {"a": 6.211, "b": 5.954, "c": 6.545, "beta": 104.88}, "sites": [["Cs", "1a", 0, 0, 0], ["K", "1a", 0.3505, 0, 0.6679], ["K", "1b", 0.0851, 0.5, 0.3706], ["K", "1b", 0.7406, 0.5, 0.7024], ["Ag", "2c", 0.548, 0.2521, 0.1894], ["P", "1a", 0.7772, 0, 0.4513], ["P", "1b", 0.3123, 0.5, 0.9277]], "relaxed_in": "r²SCAN+rVV10", "starting_structure": "a calculated one from the Open Quantum Materials Database"}, "values": {"electron_mass_mₑ": 0.39, "electron_masses_by_direction_mₑ": {"along b": 0.22, "at 11° from [10−1]": 0.59, "at 8° from [101]": 0.73}, "electron_density_of_states_mass_mₑ": 0.43, "effective_density_of_conduction_states_at_300_K_per_cm3": 7.1e+18, "conduction_bottom_at": "Γ", "distance_to_the_next_conduction_band_eV": 0.52, "hole_mass_mₑ": 5.6, "hole_masses_by_direction_mₑ": {"along b": 4.5, "at 15° from the normal to the bc plane": 5.2, "at 15° from c": 8.4}, "hole_density_of_states_mass_mₑ": 9.0, "effective_density_of_valence_states_at_300_K_per_cm3": 6.8e+20, "valence_top_at": "Γ", "distance_to_the_next_valence_band_eV": 0.14}, "ground_state": {"method": "r²SCAN+rVV10", "program": "dft", "energy_above_hull_meV_per_atom": 19, "magnetic_order": "none"}, "run_times": {"this_property": ["r²SCAN+rVV10 single point with band energies, 5 runs (8 atoms, 36 k-points): from 6 s (bands at 75 k-points) to 19 s (bands at 320 k-points) on 16 vCPUs (Intel Xeon), summing to 62 s.", "BoltzTraP2, band interpolation and Boltzmann transport (8 atoms, 5 bands, 601 irreducible k-points): 10 s on 4 vCPUs (Intel Xeon).", "Together these used 17 vCPU-minutes."]}}